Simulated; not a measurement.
{"formula": "YbH2", "space_group": "Pnma", "property": "electric field gradients and quadrupole couplings", "method": {"name": "r²SCAN", "program": "dft", "known_error": "In our tests on 74 crystals, 83 quadrupole couplings of various elements lay typically 10% from the measured ones, and within 25% four times in five, though small ones can be far off."}, "notes": ["The gradients are for atoms at rest. Vzz is the tensor's principal value of largest size. A coupling is the size of eQVzz/h, for the isotope's tabulated quadrupole moment Q (Stone, IAEA, INDC(NDS)-0833, 2021). A site's number counts its element's sites in the structure's order.", "Spin–orbit coupling is left out, which can move the gradients at and beside Yb. In our tests it moved some heavy elements' by next to nothing, and Bi's in Bi₂Se₃ by over half.", "Our tests had no ²H.", "The remaining notes are on the crystal's structure and ground state.", "r²SCAN binds trivalent Yb too weakly, by about 0.6 eV for each Yb atom beyond its usual error, and divalent YbCl₂ by 0.4, in our tests against measurement.", "r²SCAN puts ytterbium's filled 4f states too high, so the real gap may be much wider than r²SCAN's.", "The ground state's two gaps alone don't show whether spin–orbit coupling has inverted the bands.", "With spin–orbit coupling a gap in r²SCAN is usually too narrow, unless the bands are inverted, so it needn't be nearer the real one than the gap without."], "caution": "Some of these results are doubtful; see the notes after them.", "values": {"sites": {"Yb": {"Vzz_1e21_V_per_m2": null}, "H1": {"Vzz_1e21_V_per_m2": 0.129, "asymmetry": 0.81, "Vzz_axis": "at 32° to its shortest bond (to Yb)", "isotope": "2H", "quadrupole_coupling_size_MHz": 0.0089, "highest_NQR_line_MHz": 0.0085}, "H2": {"Vzz_1e21_V_per_m2": -0.053, "asymmetry": 0.28, "Vzz_axis": "along c", "isotope": "2H", "quadrupole_coupling_size_MHz": 0.0037, "highest_NQR_line_MHz": 0.003}}}, "structure": {"cell": {"a": 5.734, "b": 3.471, "c": 6.61}, "sites": [["Yb", "4c", 0.2421, 0.25, 0.1133], ["H", "4c", 0.3574, 0.25, 0.43], ["H", "4c", 0.4695, 0.25, 0.8214]], "relaxed_in": "r²SCAN", "starting_structure": "a calculated one from the Materials Project"}, "ground_state": {"method": "r²SCAN", "program": "dft", "energy_above_hull_meV_per_atom": 0, "magnetic_order": "none"}, "notes_on_the_results": {"notes": ["In 10²¹ V/m², Vzz comes out as −7.15 (asymmetry 0.81) at Yb. That isn't given as a value, since the f shell may be partly filled, and this calculation can't be relied on for which of its orbitals are filled.", "Where the asymmetry is near 1, Vzz's sign and axis say little."]}, "run_times": {"this_property": ["r²SCAN single point with electric field gradients (12 atoms, 320 k-points): 17 s on 4 vCPUs (AMD EPYC)."]}}